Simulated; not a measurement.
{"formula": "CaMg3Zn3", "space_group": "P2_1/m", "property": "plasma frequency and Fermi velocity", "method": {"name": "r²SCAN", "program": "The DFT code and BoltzTraP2 26.3.1", "known_error": "In our tests on 28 metals, its plasma frequencies missed the measured ones by 13% in the median and were mostly too high, most of all in the magnets Fe and FeSn, at 1.7 and 2.6 times the measured."}, "notes": ["BoltzTraP2 interpolated the bands from 3973 irreducible k-points. The sums over the Fermi surface are at 300 K, without spin–orbit coupling. The plasma frequency is Drude's, unscreened. All electrons are taken to have one mean free path λ, which isn't calculated. Correlations that make electrons heavier are left out."], "structure": {"cell": {"a": 7.947, "b": 4.34, "c": 8.909, "beta": 102.17}, "sites": [["Ca", "2e", 0.1135, 0.25, 0.3756], ["Mg", "2e", 0.2395, 0.25, 0.7985], ["Mg", "2e", 0.597, 0.25, 0.392], ["Mg", "2e", 0.8986, 0.25, 0.9355], ["Zn", "2e", 0.3186, 0.25, 0.1272], ["Zn", "2e", 0.6149, 0.25, 0.7054], ["Zn", "2e", 0.5864, 0.25, 0.0107]], "relaxed_in": "r²SCAN", "starting_structure": "a calculated one from the Alexandria database"}, "values": {"plasma_frequency_eV": 4.69, "rms_fermi_velocity_1e5_m_per_s": 6.76, "resistivity_times_mean_free_path_1e-16_ohm_m2": 16.0, "lowest_plasma_frequency_eV": 3.89, "highest_plasma_frequency_eV": 5.51, "resistivity_times_mean_free_path_along_best_axis_1e-16_ohm_m2": 12.4, "resistivity_times_mean_free_path_along_worst_axis_1e-16_ohm_m2": 21.6}, "ground_state": {"method": "r²SCAN", "program": "dft", "energy_above_hull_meV_per_atom": 90, "magnetic_order": "none"}, "notes_on_the_results": {"notes": ["The plasma frequency is 5.51 eV along b, 4.53 at 18° from a and 3.89 at 18° from the normal to the ab plane, with a root mean square of 4.69. On their own k-mesh, these sums have 0.40 states per eV and atom at the Fermi level.", "The resistivity times λ is 12.4 × 10⁻¹⁶ Ω m² along b, 16.7 at 16° from a and 21.6 at 16° from the normal to the ab plane, with a harmonic mean of 16.0."]}, "run_times": {"this_property": ["r²SCAN single point with band energies, 10 runs (14 atoms, 150 k-points): from 14 s (bands at 77 k-points) to 2.1 min (bands at 1,987 k-points) on 16 vCPUs, summing to 7.7 min.", "BoltzTraP2, band interpolation and Boltzmann transport, 4 runs (14 atoms, 8 bands): from 4 s (77 irreducible k-points) to 12 s (1,428 irreducible k-points) on 4 vCPUs (AMD EPYC), summing to 28 s.", "BoltzTraP2, band interpolation and Boltzmann transport (14 atoms, 8 bands, 3,973 irreducible k-points): 40 s on 32 vCPUs (Intel Xeon).", "Together these used 2.4 vCPU-hours."]}}